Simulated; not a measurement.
{"formula": "Bi4O3(BO3)2", "space_group": "P2_1/c", "property": "relaxed structure and formation energy", "method": {"name": "r²SCAN", "program": "dft", "known_error": "On oxides and halides in our tests, it missed measured formation enthalpies by 0.07 eV per atom and volumes by 1% on average. Its competing phases and elements may have used any of our builds. Put on one zero, their energies agreed within 0.13 meV per atom in nine of ten, but about one magnetic run in fifty ended in another state."}, "notes": ["A learned potential took the relaxation's first steps, and DFT finished it. No distortion of lower symmetry was looked for, except any that an order of spins or orbitals brings, so the crystal may be unstable against one.", "The values with spin–orbit coupling rest on a further run, with no atom moved. All the others leave it out. In our tests on four compounds of Pb, formation energies lay 0.12 eV per atom below measured enthalpies on average without the coupling, and 0.03 below with it.", "The hull is built from a list of measured and predicted phases of these elements, in the same method. Most of those were relaxed by a learned potential and then loosely by DFT, which in a few left the potential's cell as it was.", "Without spin–orbit coupling, which lowers free atoms of Tl, Pb, Bi and Po, the cohesive energy is too high.", "A label such as Bi1 counts that element's sites, in the structure's order.", "The formation energy is relative to rhombohedral Bi, α-rhombohedral B and O₂ molecules.", "Our list of phases has no other structure of this formula, so none was compared.", "With spin–orbit coupling a gap in r²SCAN is usually too narrow, so it needn't be nearer the real one than the gap without."], "caution": "Some of these results are doubtful; see the notes after them.", "values": {"formation_energy_eV_per_atom": -1.764, "energy_above_hull_meV_per_atom": 0, "cohesive_energy_eV_per_atom": 4.9, "band_gap_eV": 3.28, "gap_is_direct": true, "least_direct_gap_eV": 3.28, "density_g_per_cm3": 8.12, "volume_Å3_per_atom": 13.65, "magnetic_order": "none", "formation_energy_with_spin_orbit_eV_per_atom": -1.635, "band_gap_with_spin_orbit_eV": 2.82, "least_direct_gap_with_spin_orbit_eV": 2.82, "dimensions_of_bonding": 3, "is_polar": false, "nearest_neighbours_Å": {"B–O": 1.37, "Bi–O": 2.14}, "neighbours": {"Bi1": "7 O (5 at 2.20 to 2.44 and 2 at 2.88 Å) [2 more O at 3.23 to 3.26 Å]", "Bi2": "8 O (4 at 2.23 to 2.35 and 4 at 2.68 to 3.01 Å) [1 more O at 3.29 Å]", "Bi3": "7 O at 2.30 to 2.66 Å", "Bi4": "6 O at 2.14 to 2.68 Å [1 more O at 3.19 Å]", "B1 and B2": "3 O at 1.37 to 1.39 Å", "O1": "4 Bi (3 at 2.20 to 2.28 and 1 at 2.88 Å)", "O2": "4 Bi at 2.23 to 2.44 Å", "O3": "1 B at 1.38 Å and 2 Bi at 2.35 and 2.37 Å", "O4 and O7": "1 B at 1.39 Å and 3 Bi (1 at 2.30 to 2.35 and 2 at 2.66 to 2.88 Å)", "O5": "1 B at 1.37 Å and 3 Bi (1 at 2.33, 1 at 2.43 and 1 at 3.01 Å)", "O6 and O8": "1 B at 1.37 Å and 3 Bi at 2.45 to 2.68 Å", "O9": "3 Bi (1 at 2.14, 1 at 2.22 and 1 at 2.36 Å)"}, "shortest_distances_of_other_pairs_Å": {"Bi–B": 2.83, "Bi–Bi": 3.41}, "lowest_mixture_of_other_formulas": [{"formula": "BiBO3", "space_group": "P2_1/c", "share_of_atoms": 0.667, "formation_energy_eV_per_atom": -1.985, "structure_is_from": "the Materials Project"}, {"formula": "Bi2O3", "space_group": "P2_1/c", "share_of_atoms": 0.333, "formation_energy_eV_per_atom": -1.284, "structure_is_from": "the Materials Project"}], "energy_above_that_mixture_meV_per_atom": -13}, "measured": ["Measured at an unlisted temperature: a = 11.107 Å, b = 6.627 Å, c = 11.044 Å and β = 91.04° (Hyman and Perloff, Acta Crystallographica B, 1972; COD 2105402). The relaxed volume is 0.8% larger. In the measured cell, the relaxed fractional coordinates put every atom within 0.06 Å of its measured place.", "Measured: band gap 3.02 eV.", "Measured: volume 13.55 Å³/atom (diffraction)."], "structure": {"cell": {"a": 11.14, "b": 6.635, "c": 11.083, "beta": 90.89}, "sites": [["Bi", "4e", 0.0036, 0.0769, 0.1585], ["Bi", "4e", 0.1565, 0.5639, 0.0199], ["Bi", "4e", 0.3053, 0.0489, 0.9908], ["Bi", "4e", 0.492, 0.0167, 0.3467], ["B", "4e", 0.2518, 0.2346, 0.7661], ["B", "4e", 0.2754, 0.7423, 0.2453], ["O", "4e", -0.0003, 0.6036, 0.8946], ["O", "4e", 0.1165, 0.5996, 0.5041], ["O", "4e", 0.1595, 0.678, 0.2206], ["O", "4e", 0.1783, 0.2299, 0.8665], ["O", "4e", 0.2123, 0.1847, 0.1586], ["O", "4e", 0.3127, 0.7119, 0.8604], ["O", "4e", 0.3524, 0.7449, 0.6481], ["O", "4e", 0.3645, 0.1568, 0.7828], ["O", "4e", 0.421, 0.1547, 0.5135]], "relaxed_in": "r²SCAN", "before_relaxation": {"source": "a measured one from the Crystallography Open Database", "space_group": "P2_1/c", "cell": {"a": 11.107, "b": 6.627, "c": 11.044, "beta": 91.04}, "sites": [["Bi", "4e", 0.0022, 0.0768, 0.1592], ["Bi", "4e", 0.157, 0.5622, 0.0187], ["Bi", "4e", 0.3053, 0.0476, 0.9915], ["Bi", "4e", 0.492, 0.0177, 0.3469], ["B", "4e", 0.2514, 0.2352, 0.7668], ["B", "4e", 0.2712, 0.742, 0.2476], ["O", "4e", 0.0024, 0.6053, 0.8942], ["O", "4e", 0.1194, 0.6055, 0.502], ["O", "4e", 0.16, 0.6795, 0.2197], ["O", "4e", 0.1788, 0.2291, 0.8674], ["O", "4e", 0.2108, 0.1861, 0.1593], ["O", "4e", 0.3112, 0.7092, 0.8597], ["O", "4e", 0.353, 0.7461, 0.6465], ["O", "4e", 0.3642, 0.1565, 0.7818], ["O", "4e", 0.4203, 0.1528, 0.5125]]}}, "notes_on_the_results": {"notes": ["Through its 6 to 8 O, each Bi shares a face with 0 to 1 Bi, edges with 2 to 6 Bi and 0 to 1 B, and corners with 4 to 8 Bi and 3 to 4 B. Through its 3 O, B1 shares an edge with 1 Bi, and corners with 7 Bi. Through its 3 O, B2 shares an edge with 1 Bi, and corners with 6 Bi.", "The relaxed crystal is itself among the listed phases, one from the Materials Project, and the Materials Project or the COD lists a sample in its space group.", "No moments survive from a start with parallel spins.", "The band gap is direct, at Γ.", "Its band edges weren't searched for again with spin–orbit coupling, so its gap with that may be too wide.", "Without spin–orbit coupling, a wide gap in r²SCAN of an oxide of Bi is typically within about 10% of the measured edge of absorption."]}, "run_times": {"relaxation_and_ground_state": ["The learned potential PET-MAD, first guess at the structure, which DFT may not use (60 atoms): 16 s on 4 vCPUs (AMD EPYC).", "r²SCAN single point, 3 runs (60 atoms): from 11 s (12 k-points) to 48 s (54 k-points) on 16 vCPUs, summing to 75 s.", "r²SCAN relaxation (60 atoms, 12 k-points, 9 steps): 43 s on 16 vCPUs (Intel Xeon).", "r²SCAN single point with band energies, 2 runs (60 atoms, 12 k-points): 18 s (bands at 5 k-points) and 76 s (bands at 58 k-points) on 16 vCPUs.", "r²SCAN+SOC single point with band energies (60 atoms, 12 k-points, bands at 10 k-points): 72 s on 16 vCPUs (AMD EPYC).", "Together these used 77 vCPU-minutes."]}}